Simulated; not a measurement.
{"formula": "Li2TlBi3S6", "space_group": "C2/m", "property": "relaxed structure and formation energy", "method": {"name": "r²SCAN", "program": "dft", "known_error": "On compounds other than oxides and halides in our tests, it missed measured formation enthalpies by 0.06 eV per atom and volumes by 1.6% on average. Its competing phases and elements may have used any of our builds. Put on one zero, their energies agreed within 0.13 meV per atom in nine of ten, but about one magnetic run in fifty ended in another state."}, "notes": ["A learned potential took the relaxation's first steps, and DFT finished it. No distortion of lower symmetry was looked for, except any that an order of spins or orbitals brings, so the crystal may be unstable against one.", "The values with spin–orbit coupling rest on a further run, with no atom moved. All the others leave it out. In our tests on four compounds of Pb, formation energies lay 0.12 eV per atom below measured enthalpies on average without the coupling, and 0.03 below with it.", "The hull is built from a list of measured and predicted phases of these elements, in the same method. Most of those were relaxed by a learned potential and then loosely by DFT, which in a few left the potential's cell as it was.", "Without spin–orbit coupling, which lowers free atoms of Tl, Pb, Bi and Po, the cohesive energy is too high.", "A label such as Bi1 counts that element's sites, in the structure's order.", "The formation energy is relative to bcc Li, hcp Tl, rhombohedral Bi and orthorhombic S₈.", "Our list of phases has no other structure of this formula, so none was compared.", "Its two gaps alone don't show whether spin–orbit coupling has inverted the bands.", "Without spin–orbit coupling, the gap in r²SCAN of a compound of Pb, Bi or Po can be far wider than the real one, as it is in PbTe and Bi₂Te₃.", "With spin–orbit coupling a gap in r²SCAN is usually too narrow, unless the bands are inverted, so it needn't be nearer the real one than the gap without."], "caution": "Some of these results are doubtful; see the notes after them.", "values": {"formation_energy_eV_per_atom": -0.705, "energy_above_hull_meV_per_atom": 25, "cohesive_energy_eV_per_atom": 3.19, "band_gap_eV": 0.64, "gap_is_direct": true, "least_direct_gap_eV": 0.64, "density_g_per_cm3": 5.91, "volume_Å3_per_atom": 24.31, "magnetic_order": "none", "formation_energy_with_spin_orbit_eV_per_atom": -0.613, "band_gap_with_spin_orbit_eV": 0.19, "least_direct_gap_with_spin_orbit_eV": 0.19, "dimensions_of_bonding": 3, "is_polar": false, "nearest_neighbours_Å": {"Li–S": 2.54, "Bi–S": 2.62, "Tl–S": 3.05}, "neighbours": {"Li": "4 S (1 at 2.54, 2 at 2.59 and 1 at 2.82 Å) [LiS₄, with angles of 88, 102, 103 and 164°]", "Tl": "6 S (2 at 3.05 and 4 at 3.11 Å) [TlS₆ octahedron, angles 81 to 99°]", "Bi1": "6 S (4 at 2.80 and 2 at 2.89 Å) [BiS₆ octahedron]", "Bi2": "6 S at 2.62 to 3.14 Å", "S1": "3 Bi (2 at 2.73 and 1 at 2.89 Å) and 1 Li at 2.82 Å", "S2": "2 Li at 2.59 Å, 3 Bi (1 at 2.62 and 2 at 3.05 Å) and 1 Tl at 3.05 Å", "S3": "1 Li at 2.54 Å, 3 Bi (2 at 2.80 and 1 at 3.14 Å) and 2 Tl at 3.11 Å"}, "shortest_distances_of_other_pairs_Å": {"Li–Bi": 3.85, "Li–Tl": 3.92}, "lowest_mixture_of_other_formulas": [{"formula": "LiBiS2", "space_group": "R-3m", "share_of_atoms": 0.667, "formation_energy_eV_per_atom": -0.849, "structure_is_from": "the Materials Project"}, {"formula": "TlBiS2", "space_group": "R-3m", "share_of_atoms": 0.333, "formation_energy_eV_per_atom": -0.492, "structure_is_from": "the Materials Project"}], "energy_above_that_mixture_meV_per_atom": 25}, "structure": {"cell": {"a": 17.304, "b": 4.049, "c": 8.504, "beta": 101.72}, "sites": [["Li", "4i", 0.3347, 0, 0.7143], ["Tl", "2a", 0, 0, 0], ["Bi", "2c", 0, 0, 0.5], ["Bi", "4i", 0.3339, 0, 0.1682], ["S", "4i", 0.169, 0, 0.6175], ["S", "4i", 0.1792, 0, 0.104], ["S", "4i", 0.482, 0, 0.7175]], "relaxed_in": "r²SCAN", "before_relaxation": {"source": "a calculated one from the Alexandria database", "space_group": "C2/m", "cell": {"a": 17.376, "b": 4.07, "c": 8.6, "beta": 102.42}, "sites": [["Li", "4i", 0.3345, 0, 0.7211], ["Tl", "2a", 0, 0, 0], ["Bi", "2c", 0, 0, 0.5], ["Bi", "4i", 0.3349, 0, 0.1679], ["S", "4i", 0.1693, 0, 0.6192], ["S", "4i", 0.1781, 0, 0.1006], ["S", "4i", 0.4831, 0, 0.7176]]}}, "notes_on_the_results": {"notes": ["With a gap as narrow as this crystal's, r²SCAN can put the wrong valley lowest, as it does in Ge.", "Through its 4 S, Li shares edges with 2 Tl and 3 Bi, and corners with 2 Li (Li–S–Li 103°) and 6 Bi. Through its 6 S, Tl shares edges with 4 Li, 2 Tl and 6 Bi, and corners with 6 Bi. Through its 6 S, Bi1 shares edges with 2 Tl and 6 Bi, and corners with 6 Li and 4 Tl. Through its 6 S, Bi2 shares edges with 3 Li, 2 Tl and 6 Bi, and corners with 3 Li and 1 Tl.", "No moments survive from a start with parallel spins.", "The band gap is direct, at Γ."]}, "run_times": {"relaxation_and_ground_state": ["The learned potential PET-MAD, first guess at the structure, which DFT may not use (12 atoms): 12 s on 4 vCPUs (AMD EPYC).", "r²SCAN single point, 2 runs (12 atoms, 36 k-points): 16 s and 24 s (spin-polarised) on 4 vCPUs (Intel Xeon).", "r²SCAN relaxation, 2 runs (12 atoms): 17 s (80 k-points, 9 steps) and 26 s (162 k-points, 2 steps) on 16 vCPUs (Intel Xeon).", "r²SCAN single point with band energies (12 atoms, 96 k-points, bands at 156 k-points): 13 s on 16 vCPUs (Intel Xeon).", "r²SCAN single point with band energies (12 atoms, 96 k-points, bands at 21 k-points): 24 s on 4 vCPUs (Intel Xeon).", "r²SCAN+SOC single point with band energies, 2 runs (12 atoms, 36 k-points): 11 s (with a search for the band edges over many further k-points) and 15 s (bands at 10 k-points) on 16 vCPUs.", "Together these used 27 vCPU-minutes."]}}